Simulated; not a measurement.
{"material": "amorphous C₇₉B₁₂H₉ at 2.801 g/cm³", "nominal_atomic_percent": {"B": 12.0, "C": 79.0, "H": 9.0}, "how_its_cells_were_made": "Learned potentials (NEPs) cooled 6 melts of about 105 atoms (starting temperature 4000 K) at 8.8 to 140 K/ps, at the stated density. Of several coolings of each, the amorphous one of lowest energy was annealed by the learned potential PET-MAD. The amorphous ones were 6 from NEP89. VASP, in r²SCAN+rVV10 without spin, then relaxed each glass's atoms at 0 K. Springs hindered gas molecules from forming while it was hot. The density is an input. So fast a quench leaves far more dangling bonds than a real film has, and the composition may really crystallise or unmix.", "cell": "Number 3 of 6. One cell's values scatter about the glass's.", "atoms_in_the_cell": {"B": 13, "C": 83, "H": 9}, "structure": {"method": "A learned potential's quench, last relaxed in r²SCAN+rVV10 by our DFT code.", "cubic_cell_side_angstrom": 8.792, "positions_angstrom": {"B": [[4.45, 5.74, 4.23], [0.02, 4.52, 6.2], [4.25, 5.87, 6.89], [4.55, 1.38, 5.14], [1.26, 2.18, 4.57], [0.66, 1.91, 6.82], [6.59, 6.93, 3.54], [3.95, 2.95, 8.3], [2.77, 8.54, 0.38], [8.48, 0.81, 1.04], [6.36, 2.64, 3.41], [2.31, 3.56, 1.78], [7.26, 2.38, 5.26]], "C": [[5.78, 7.94, 2.54], [8.41, 6.46, 2.18], [0.81, 1.01, 5.45], [5.05, 2.76, 0.62], [8.4, 0.14, 5.02], [2.2, 3.43, 4.86], [2.65, 8.43, 1.92], [4.99, 5.9, 1.08], [6.33, 0.45, 2.03], [0.47, 5.39, 8.33], [3.6, 5.29, 5.59], [1.53, 5.95, 4.35], [2.53, 6.33, 5.46], [3.82, 7.3, 3.89], [7.3, 8.12, 7.68], [5.43, 1.56, 2.75], [1.42, 4.47, 4.34], [4.5, 2.27, 1.84], [6.51, 4.79, 6.67], [8.5, 3.35, 0.69], [3.21, 3.92, 5.71], [1.18, 1.39, 1.09], [7.77, 0.76, 2.49], [8.48, 8.6, 3.51], [5.89, 0.67, 0.51], [4.73, 8.43, 7.27], [2.25, 3.14, 8.55], [5.42, 5.14, 7.5], [7.14, 0.84, 5.52], [4.05, 0.74, 6.49], [1.3, 5.83, 0.58], [1.18, 2.95, 0.92], [3.58, 5.64, 1.17], [6.62, 4.81, 5.14], [1.79, 0.76, 8.62], [3.05, 8.77, 5.79], [4.72, 0.8, 3.8], [0.91, 6.07, 1.88], [3.54, 7.49, 5.34], [7.58, 4.14, 7.24], [8.14, 3.0, 6.48], [3.79, 7.82, 8.29], [1.87, 6.5, 6.77], [0.04, 2.72, 3.79], [4.75, 8.27, 3.43], [7.76, 2.12, 3.14], [4.03, 3.13, 6.62], [8.42, 8.41, 8.64], [5.76, 5.28, 0.05], [7.27, 6.23, 1.42], [2.02, 6.11, 2.86], [2.03, 1.93, 7.66], [8.07, 1.79, 7.54], [8.58, 7.5, 5.75], [0.92, 5.42, 7.05], [6.08, 3.41, 4.77], [1.03, 7.76, 6.66], [8.11, 4.51, 8.58], [3.15, 2.27, 2.04], [0.01, 6.44, 4.62], [7.75, 2.15, 0.19], [6.06, 0.07, 7.92], [2.99, 4.94, 2.34], [6.3, 2.09, 0.38], [7.1, 5.34, 0.41], [7.3, 7.27, 6.47], [2.3, 1.08, 2.25], [3.07, 6.53, 7.76], [5.94, 6.05, 4.61], [1.72, 0.03, 5.9], [8.11, 5.03, 4.87], [6.11, 7.02, 5.75], [2.68, 5.93, 0.22], [4.82, 7.31, 6.27], [4.96, 2.81, 5.5], [0.83, 8.44, 8.03], [0.11, 4.1, 4.08], [3.47, 1.88, 7.18], [2.78, 7.39, 2.85], [5.93, 6.66, 1.83], [8.12, 7.12, 3.45], [7.09, 0.79, 7.02], [4.19, 4.62, 3.19]], "H": [[4.03, 3.68, 3.68], [0.75, 8.64, 3.27], [8.12, 3.6, 1.67], [4.82, 0.59, 0.64], [4.51, 7.37, 0.17], [1.86, 1.16, 3.27], [6.28, 0.36, 5.08], [2.07, 4.04, 8.01], [5.05, 4.44, 2.54]]}}, "density": {"method": "It's an input.", "g_per_cm3": 2.8}, "pressure": {"method": "The static pressure at that density, in r²SCAN+rVV10 by our DFT code.", "known_error": "It was within 1.5 GPa of VASP's in 19 films. It depends on the quench, and isn't a prediction of a deposited film's stress.", "caution": "Some of these results are doubtful; see the notes after them.", "gpa": 17.1, "notes_on_the_results": {"caution": ["At this density the quenched network is strongly compressed, so the values below aren't those of a film that is free of stress."]}}, "thermal_conductivity": {"method": "Calculated by the harmonic theory of Allen and Feldman, in r²SCAN+rVV10 without spin, by our plane-wave PAW DFT code. That relaxed the cell's atoms again at its volume, to 0.003 eV/Å, and found its force constants by perturbation theory, at 500 eV and the k-point (¼, ¼, ¼). They were interpolated to 4×4×4 wavevectors. The long-ranged forces of the Born charges are left out in this cell, where the filled and empty levels at that k-point, which may be a defect's, lie within 0.5 eV, and the levels there are smeared by 0.05 eV. A mode's diffusivity sums its couplings to the others by the heat flux, and we gave that sum's delta function a Gaussian's standard deviation of 2.8 meV, which is four spacings of the lower half of the modes. The modes have Bose–Einstein statistics, and the structure is frozen at every temperature. Anharmonicity, the long free paths of sound waves, any electrons' heat and a film's interfaces are left out.", "known_error": "It failed its check, and can read far too low. For 17 films of silicon nitride, silicon and carbon at room temperature, it gave a median 0.7 of the measured value, and 0.4 to 1.0 for eight in ten. It told them apart no better than one constant does. Hydrogenated silicon came out at a third of the measured value, and a bulk diamond-like carbon at under a tenth. Three carbon films read 0.8 to 1.5 at room temperature, and 0.4 to 0.9 at 100 K.", "cautions": ["Some of these results are doubtful; see the notes after them."], "at_300_k_w_per_m_k": 1.89, "along_x_y_and_z_at_300_k_w_per_m_k": [2.22, 1.7, 1.76], "by_temperature_w_per_m_k": {"100 K": 0.436, "150 K": 0.824, "200 K": 1.22, "250 K": 1.58, "300 K": 1.89, "400 K": 2.37, "500 K": 2.68, "600 K": 2.89}, "notes_on_the_results": {"cautions": ["In this cell, halving or doubling the Gaussian changes the value at 100 K by 33%."]}}, "run_times": ["r²SCAN+rVV10 relaxation, perturbation theory and Allen–Feldman sums in our DFT code (105 atoms): 270 s on 16 vCPUs (AMD EPYC)."]}